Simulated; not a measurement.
{"material": "ZrGa on GaN(0001)", "family": "contacts to nitride semiconductors", "design": {"semiconductor": "GaN", "face": "(0001)", "contact": "ZrGa"}, "name": "ZrGa on GaN(0001)", "semiconductor": "GaN", "semiconductor_face": "(0001)", "contact": "ZrGa", "contact_structure": "relaxed from COD 1522708", "contact_space_group": "I4_1/amd", "spin": "none, so any magnetic order is left out", "terminating_element": null, "segregated_element": null, "method": "Periodic cells of alternating semiconductor and contact, each with two interfaces and its own orientation of the contact, which takes the strain. The learned potential PET-MAD chose each cell's endings and arrangement. Our DFT code then relaxed all but the semiconductor's middle in r²SCAN (PAW, 480 eV). A barrier joins r²SCAN's Fermi level to the bulk's HSE06 band edges through the electrostatic potential in that middle, with spin–orbit coupling in the valence edge. It is the named face's, and the interface energy is the mean of that face's and the opposite one's. The interface energy is against the bulk semiconductor and the strained contact, whose strain energy is the learned potential's, at the chemical potentials given, which are in the middle of any range that is left free, and against the pure element for any added atoms. That with no reservoir has each cell at the potentials that favour it least, of those that the two crystals allow. A relaxation has settled once its forces are under 0.12 eV/Å and the next step promises under 0.03 eV, or once they are under 0.35 eV/Å and two steps have gained under 0.03 eV.", "check_against_measurements": {"summary": "This method failed its comparison with measurements on such contacts. Against published electron barriers of 13 contacts on GaN and AlN, it was 1.16 eV off (root mean square), though studies of n-type and p-type layers differ by more than that among themselves. Within one study, the difference between two contacts was 1.00 eV off, which is worse than the 0.42 eV of predicting none. AlGaN₂, BN, most compounds and interface energies are unchecked. That comparison came before the search was made to favour stoichiometric faces, and a rerun of most of its cases was still worse than predicting none. The calculated gaps of GaN and AlN are 3.15 and 5.61 eV, against a measured 3.43 (Liu et al., MRS Proceedings) and 6.02 (Physical Review B 82, 075208, 2010). So these values are this method's, and aren't known to be a real contact's.", "properties": {}}, "notes": ["with one cell, the barrier is that of the arrangement found, and another search could give a different one", "on this polar face the barrier is rough, as the potential's slope in the semiconductor's middle is followed in a straight line to the face", "every interface is clean and at 0 K; the search lets the outer 3 to 4 Å of each crystal mix, which for a reactive metal can take up most or all of the contact, as that may be only 11 Å thick", "the search is short and can miss the lowest arrangement, and the barriers have no image lowering or band bending", "the k-mesh is shifted to leave out the zone's centre, so states at a band's very edge aren't sampled; a negative barrier means that the Fermi level lies in the band, and its size is rough", "VASP supplied the band edges' small steps from the k-mesh to the true extrema, and the spin–orbit shift", "in choosing the cells, any more or less N than a stoichiometric face has was priced at whichever end of the semiconductor's range of chemical potentials favours it least", "the search could add or remove outer atoms, so the element that meets the contact needn't be the one that usually ends this face"], "electron_barrier_eV": 0.71, "hole_barrier_eV": 2.44, "hse06_band_gap_eV": 3.15, "interface_energy_J_per_m2": 0.5, "interface_energy_with_no_reservoir_J_per_m2": 1.57, "values_are": "means over the cells", "cells_without_a_result": 0, "barrier_standard_error_eV": 0.27, "barrier_standard_error_is": "from the 0.27 eV by which such a contact's cells usually scatter", "chemical_potentials_against_the_elements_eV": {"Ga": -0.65, "N": -0.65, "Zr": -0.81}, "cells": [{"contact_face": "(001)", "contact_strains_percent": [0.8, -3.0], "area_angstrom2": 44.0, "formula": "Ga57N44Zr22", "electron_barrier_eV": 0.71, "hole_barrier_eV": 2.44, "interface_energy_J_per_m2": 0.5, "rough_electron_barrier_at_the_opposite_face_eV": 0.52, "depth_of_the_deepest_atom_whose_bonding_differs_from_the_bulks_angstrom": 5.5, "k_mesh": [6, 4, 1], "largest_force_eV_per_angstrom": 0.076, "relaxation_settled": true, "thickest_mixed_layer_angstrom": 0.7, "contact_atoms": 40, "contact_atoms_over_3.6_angstrom_from_the_semiconductors": 25, "structure_from_the_learned_potential": {"lattice_angstrom": [[0.0, 5.523, 0.0], [-7.971, -2.761, 0.0], [3.923, -1.043, 39.462]], "species": ["Zr", "Zr", "Zr", "Ga", "Ga", "Ga", "Ga", "Ga", "Ga", "Zr", "Zr", "Zr", "N", "N", "N", "N", "N", "Zr", "Ga", "Ga", "Ga", "Ga", "N", "N", "N", "N", "N", "Ga", "Ga", "Ga", "Ga", "Ga", "N", "N", "N", "N", "N", "Ga", "Ga", "Ga", "Ga", "Ga", "N", "N", "N", "N", "N", "Ga", "Ga", "Ga", "Ga", "Ga", "N", "N", "N", "N", "N", "Ga", "Ga", "Ga", "Ga", "Ga", "N", "N", "N", "N", "N", "Ga", "Ga", "Ga", "Ga", "Ga", "N", "N", "N", "N", "N", "Ga", "Ga", "Ga", "Ga", "Ga", "Ga", "Ga", "N", "N", "N", "Ga", "N", "N", "Ga", "Ga", "N", "N", "Zr", "Zr", "N", "Zr", "N", "Zr", "Zr", "Zr", "Ga", "Ga", "Ga", "Ga", "Ga", "Ga", "Zr", "Zr", "Zr", "Zr", "Zr", "Zr", "Ga", "Ga", "Ga", "Ga", "Ga", "Ga", "Zr", "Zr", "Zr"], "cartesian_positions_angstrom": [[-0.3, -0.036, -15.836], [-5.601, -0.033, -15.836], [-2.949, 2.724, -15.82], [-0.28, 2.73, -15.136], [-5.612, 2.728, -15.142], [-2.954, -0.04, -15.118], [-6.931, -1.424, -13.546], [-4.289, 1.361, -13.544], [-1.622, 4.073, -13.538], [-1.611, 1.311, -12.697], [-6.947, 1.318, -12.649], [-4.28, -1.394, -12.634], [-7.847, 2.71, -10.859], [-3.309, -0.031, -10.87], [-1.588, 2.426, -10.796], [-6.372, 0.141, -10.734], [-4.77, 2.918, -10.714], [-1.598, 4.454, -10.309], [-7.853, -0.98, -10.116], [-3.298, 1.791, -10.111], [-6.274, 1.935, -9.959], [-4.87, -0.819, -9.94], [-1.592, 4.587, -8.164], [-7.946, -0.934, -8.154], [-3.207, 1.828, -8.15], [-6.361, 1.862, -8.058], [-4.791, -0.895, -8.045], [-1.591, 2.734, -7.495], [-0.009, 0.003, -7.456], [-3.171, 0.005, -7.449], [-4.76, 2.771, -7.42], [-6.397, 0.012, -7.419], [-6.383, 0.003, -5.496], [-3.181, 0.002, -5.516], [-4.774, 2.763, -5.496], [-0.004, 0.001, -5.52], [-1.592, 2.756, -5.547], [-0.006, 1.84, -4.859], [-4.778, -0.914, -4.857], [-6.378, 1.848, -4.856], [-1.592, 4.595, -4.868], [-3.178, 1.842, -4.858], [0.0, 1.841, -2.917], [-4.783, -0.92, -2.917], [-6.377, 1.841, -2.917], [-1.594, 4.602, -2.917], [-3.188, 1.841, -2.917], [-6.377, 0.0, -2.277], [-3.188, 0.0, -2.277], [-4.783, 2.761, -2.277], [0.0, 0.0, -2.277], [-1.594, 2.761, -2.277], [-6.377, 0.0, -0.32], [-3.188, 0.0, -0.32], [-4.783, 2.761, -0.32], [0.0, 0.0, -0.32], [-1.594, 2.761, -0.32], [0.0, 1.841, 0.32], [-4.783, -0.92, 0.32], [-6.377, 1.841, 0.32], [-1.594, 4.602, 0.32], [-3.188, 1.841, 0.32], [0.0, 1.841, 2.277], [-4.783, -0.92, 2.277], [-6.377, 1.841, 2.277], [-1.594, 4.602, 2.277], [-3.188, 1.841, 2.277], [-6.377, 0.0, 2.917], [-3.188, 0.0, 2.917], [-4.783, 2.761, 2.917], [0.0, 0.0, 2.917], [-1.594, 2.761, 2.917], [-6.308, 0.021, 4.846], [-3.185, -0.002, 4.918], [-4.857, 2.777, 4.847], [-0.013, -0.001, 4.92], [-1.598, 2.716, 4.923], [0.073, 1.858, 5.635], [-4.759, -0.95, 5.567], [-6.411, 1.817, 5.572], [-1.599, 4.571, 5.208], [-3.27, 1.854, 5.642], [-4.502, 2.269, 7.706], [-6.688, -0.472, 7.702], [-4.769, -1.215, 7.629], [-6.407, 1.56, 7.656], [-7.86, -1.294, 9.031], [-3.371, -0.532, 8.8], [-3.383, 1.421, 9.087], [-1.592, 4.164, 8.909], [-7.77, 2.276, 8.868], [-1.644, 2.236, 9.16], [-3.571, -0.739, 10.932], [-7.556, 2.229, 10.966], [-4.166, 1.23, 11.096], [-7.347, -1.177, 11.137], [-1.523, 2.132, 11.28], [-1.593, 4.274, 11.246], [-5.857, 0.209, 11.764], [-4.431, -1.045, 13.075], [-6.902, 1.612, 13.058], [-1.689, 1.752, 13.38], [-4.307, 1.738, 13.98], [-1.677, 4.482, 14.013], [-7.052, -1.163, 14.048], [-0.36, 3.069, 15.648], [-5.681, 3.034, 15.625], [-3.026, 0.299, 15.635], [-0.371, 0.292, 16.363], [-5.673, 0.28, 16.268], [-3.02, 3.07, 16.334], [-3.015, 0.304, 18.447], [-0.358, 3.056, 18.456], [-5.671, 3.059, 18.438], [-3.015, 3.064, 19.162], [-0.356, 0.3, 19.175], [-5.672, 0.298, 19.143], [-1.687, 4.442, 20.795], [-6.998, -1.078, 20.798], [-4.347, 1.682, 20.786], [-4.343, -1.078, 21.502], [-1.688, 1.682, 21.505], [-6.998, 1.68, 21.512]]}, "structure_relaxed_in_r2scan": {"lattice_angstrom": [[0.0, 5.523, 0.0], [-7.971, -2.761, 0.0], [3.935, -1.083, 39.364]], "species": ["Zr", "Zr", "Zr", "Ga", "Ga", "Ga", "Ga", "Ga", "Ga", "Zr", "Zr", "Zr", "N", "N", "N", "N", "N", "Zr", "Ga", "Ga", "Ga", "Ga", "N", "N", "N", "N", "N", "Ga", "Ga", "Ga", "Ga", "Ga", "N", "N", "N", "N", "N", "Ga", "Ga", "Ga", "Ga", "Ga", "N", "N", "N", "N", "N", "Ga", "Ga", "Ga", "Ga", "Ga", "N", "N", "N", "N", "N", "Ga", "Ga", "Ga", "Ga", "Ga", "N", "N", "N", "N", "N", "Ga", "Ga", "Ga", "Ga", "Ga", "N", "N", "N", "N", "N", "Ga", "Ga", "Ga", "Ga", "Ga", "Ga", "Ga", "N", "N", "N", "Ga", "N", "N", "Ga", "Ga", "N", "N", "Zr", "Zr", "N", "Zr", "N", "Zr", "Zr", "Zr", "Ga", "Ga", "Ga", "Ga", "Ga", "Ga", "Zr", "Zr", "Zr", "Zr", "Zr", "Zr", "Ga", "Ga", "Ga", "Ga", "Ga", "Ga", "Zr", "Zr", "Zr"], "cartesian_positions_angstrom": [[-0.307, 0.005, -15.817], [-5.615, 0.004, -15.815], [-2.957, 2.783, -15.804], [-0.304, 2.781, -15.122], [-5.611, 2.761, -15.152], [-2.964, 0.01, -15.135], [-6.949, -1.392, -13.574], [-4.283, 1.393, -13.558], [-1.635, 4.166, -13.522], [-1.613, 1.436, -12.725], [-6.917, 1.349, -12.7], [-4.337, -1.387, -12.666], [-7.831, 2.715, -10.806], [-3.334, -0.036, -10.787], [-1.601, 2.412, -10.746], [-6.374, 0.13, -10.72], [-4.769, 2.911, -10.689], [-1.602, 4.457, -10.405], [-7.852, -0.982, -10.121], [-3.307, 1.784, -10.099], [-6.272, 1.915, -9.965], [-4.878, -0.839, -9.932], [-1.593, 4.584, -8.182], [-7.948, -0.936, -8.135], [-3.209, 1.825, -8.12], [-6.364, 1.855, -8.043], [-4.795, -0.903, -8.02], [-1.591, 2.743, -7.515], [-0.018, -0.006, -7.475], [-3.164, -0.006, -7.464], [-4.766, 2.764, -7.422], [-6.398, 0.006, -7.422], [-6.385, 0.001, -5.483], [-3.179, -0.003, -5.509], [-4.776, 2.76, -5.482], [-0.007, -0.002, -5.516], [-1.593, 2.757, -5.542], [-0.009, 1.837, -4.87], [-4.779, -0.916, -4.866], [-6.381, 1.846, -4.865], [-1.592, 4.592, -4.874], [-3.178, 1.838, -4.87], [0.0, 1.841, -2.917], [-4.783, -0.92, -2.917], [-6.377, 1.841, -2.917], [-1.594, 4.602, -2.917], [-3.188, 1.841, -2.917], [-6.377, 0.0, -2.277], [-3.188, 0.0, -2.277], [-4.783, 2.761, -2.277], [0.0, 0.0, -2.277], [-1.594, 2.761, -2.277], [-6.377, 0.0, -0.32], [-3.188, 0.0, -0.32], [-4.783, 2.761, -0.32], [0.0, 0.0, -0.32], [-1.594, 2.761, -0.32], [0.0, 1.841, 0.32], [-4.783, -0.92, 0.32], [-6.377, 1.841, 0.32], [-1.594, 4.602, 0.32], [-3.188, 1.841, 0.32], [0.0, 1.841, 2.277], [-4.783, -0.92, 2.277], [-6.377, 1.841, 2.277], [-1.594, 4.602, 2.277], [-3.188, 1.841, 2.277], [-6.377, 0.0, 2.917], [-3.188, 0.0, 2.917], [-4.783, 2.761, 2.917], [0.0, 0.0, 2.917], [-1.594, 2.761, 2.917], [-6.307, 0.022, 4.832], [-3.185, -0.009, 4.908], [-4.851, 2.779, 4.835], [-0.008, -0.007, 4.905], [-1.596, 2.718, 4.911], [0.074, 1.854, 5.631], [-4.762, -0.955, 5.573], [-6.406, 1.811, 5.572], [-1.595, 4.572, 5.236], [-3.262, 1.851, 5.636], [-4.512, 2.286, 7.701], [-6.681, -0.452, 7.698], [-4.78, -1.215, 7.614], [-6.402, 1.562, 7.627], [-7.844, -1.256, 9.021], [-3.381, -0.515, 8.807], [-3.395, 1.452, 9.062], [-1.584, 4.195, 8.866], [-7.761, 2.304, 8.865], [-1.645, 2.252, 9.126], [-3.558, -0.745, 10.899], [-7.566, 2.251, 10.955], [-4.114, 1.235, 11.091], [-7.358, -1.162, 11.125], [-1.57, 2.12, 11.252], [-1.58, 4.263, 11.214], [-5.833, 0.204, 11.746], [-4.434, -1.011, 13.059], [-6.872, 1.597, 13.023], [-1.688, 1.766, 13.357], [-4.298, 1.752, 13.978], [-1.655, 4.501, 13.982], [-7.049, -1.152, 14.046], [-0.361, 3.086, 15.616], [-5.675, 3.046, 15.6], [-3.021, 0.301, 15.606], [-0.364, 0.305, 16.307], [-5.667, 0.29, 16.22], [-3.018, 3.076, 16.271], [-3.009, 0.302, 18.421], [-0.357, 3.065, 18.436], [-5.666, 3.07, 18.412], [-3.015, 3.067, 19.1], [-0.352, 0.308, 19.113], [-5.666, 0.306, 19.075], [-1.684, 4.447, 20.727], [-6.995, -1.068, 20.723], [-4.342, 1.687, 20.719], [-4.344, -1.07, 21.408], [-1.684, 1.685, 21.399], [-6.996, 1.688, 21.405]]}}], "notes_on_the_results": {"notes": ["in cell 1 one or more of the contact's atoms have at least four N neighbours, as in their nitride, which the mixed layer's thickness can miss; the barrier is that of this reacted interface", "the search could add or remove atoms at the chemical potentials given, as if from a reservoir, and the interface energy includes what that gained; had the two crystals been their only source, with pure elements left over, the same cells would give 1.57 J/m², or less if those elements reacted in turn"]}, "run_times": ["structure search with the learned potential PET-MAD (123 atoms): 583 s on 16 vCPUs (AMD EPYC).", "r²SCAN relaxation in our DFT code (123 atoms): 185 s on 16 vCPUs (AMD EPYC).", "r²SCAN single point in our DFT code (123 atoms): 318 s on 16 vCPUs (AMD EPYC)."]}